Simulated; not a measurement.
{"formula": "Ti2Cr3Si", "space_group": "R-3m", "property": "optical response and colour of a metal", "method": {"name": "r²SCAN", "program": "dft", "known_error": "In our tests on 21 metals, its reflectance near 633 nm missed the measured one by 4 percentage points in the median, but by 19 to 28 in copper, TiN and AuAl₂, and in an earlier test by 38 in VN."}, "notes": ["The spectrum is that of independent particles, without local fields or spin–orbit coupling. The free electrons' damping isn't calculated, but taken as 0.1 eV. The transitions between bands are smeared by 0.1 eV, and their lifetimes, which would smooth peaks and dips, are left out.", "A reflectance is a flat surface's at normal incidence, and the colour is that of its mirror reflection in daylight. They and ε are means over polarisations. The film is free-standing and has that mean ε, and the sunlight is AM1.5G. The sphere is far smaller than the wavelength, and a value for a range is a mean over photon energy.", "The lowest plasmon is taken as the first energy at which ε₁ rises through zero with an ε₂ under 2, or under 5 if that zero is sharp. The strongest peak of energy loss can lie far higher. Over 8 eV ε₁ often grazes zero, so the plasmon can be many eV wide, and another zero could have counted. Its energy hasn't been tested against measurement.", "The remaining notes are on the crystal's structure and ground state.", "r²SCAN puts the magnetic metals Cr, Fe and Co too low in energy beside many of their compounds, so one that has been made can seem unstable, most of all where that element is among its competing phases."], "caution": "The crystal's structure or ground state is in some doubt; see the notes after the results.", "values": {"unscreened_plasma_energy_of_free_electrons_eV": 4.11, "least_unscreened_plasma_energy_over_polarisations_eV": 3.96, "polarisation_of_plasmon_and_onset": "none, as they are those of the mean ε", "lowest_plasmon_eV": 20.19, "interband_onset_eV": null, "reflectance_percent": {"450 nm": 55, "550 nm": 62, "633 nm": 61, "650 nm": 62}, "permittivity_at_633_nm": {"ε1": -2.5, "ε2": 29}, "interband_ε2": {"0.5 eV": 60, "0.75 eV": 49, "1 eV": 38, "1.25 eV": 37, "1.5 eV": 38, "2 eV": 28, "3 eV": 21, "5 eV": 10}, "plasmonic_quality_−ε1/ε2_at_633_nm": 0.09, "colour_CIELAB": {"L*": 82, "a*": -2, "b*": 5, "C*": 5}, "sunlight_absorbed_by_an_opaque_piece_percent": 38, "daylight_through_a_10_nm_film_percent": 15, "width_of_hyperbolic_range_eV": 0.0, "absorption_of_a_small_sphere_in_water_um2_per_um3": {"400 to 700 nm": 11, "700 to 1350 nm": 3.6}, "mean_interband_ε2_from_800_to_2500_nm": 42}, "structure": {"cell": {"a": 4.744, "c": 12.212}, "sites": [["Ti", "6c", 0, 0, 0.3775], ["Cr", "9d", 0.5, 0, 0.5], ["Si", "3a", 0, 0, 0]], "relaxed_in": "r²SCAN", "starting_structure": "a calculated one from the Alexandria database"}, "ground_state": {"method": "r²SCAN", "program": "dft", "energy_above_hull_meV_per_atom": 168, "magnetic_order": "none"}, "notes_on_the_results": {"notes": ["The free electrons' plasma energy is 4.11 eV (4.2 across c and 4.0 along c). The mean ε₁ first rises through zero at 1.06 eV, but with an ε₂ of 38 that is too damped to count as a plasmon. The lowest zero that is sharp, or has little loss, is the plasmon at 20.19 eV.", "The mean ε₂ of the transitions between bands is already over 1 at 0.3 eV, the lowest energy that is looked at, so no onset is given. A clear window, in which it stays under 1 just above the plasmon, is looked for only where the plasmon lies under 5 eV.", "The absorption of a small sphere of it in water has no strong, clear peak between 0.5 and 5 eV, but rises to 52 μm² per μm³ by 5 eV. The sphere's plasmon needs ε₁ near −3.5 and a small ε₂.", "From 2.59 eV to 3.08 eV, ε₁ is negative for one polarisation and positive for another, and that is the widest of several such stretches. But to count as hyperbolic it has to be larger in size than ε₂ in both, and no such range is 0.05 eV wide. Within that stretch it comes nearest at 2.83 eV, where ε is −2.6 + 22i across c and 2.3 + 19i along c.", "The remaining notes are on the crystal's structure and ground state.", "Another structure of this formula, one from the Materials Project in space group P6_3/mmc, lies 27 meV per atom below the crystal."]}, "run_times": {"this_property": ["r²SCAN single point with independent-particle optics (6 atoms, 9×9×9 k-mesh, 87 bands, k·p interpolation between the k-points): 47 s on 4 vCPUs (AMD EPYC)."]}}